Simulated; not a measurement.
{"title": "The residual resistivity of amorphous TiC", "composition, at.%": {"Ti": 50.0, "C": 50.0}, "the perfect crystal": "TiC (rock salt), Fm-3m (225)", "series": ["The residual resistivity of amorphous Ti–C", "The residual resistivity of TiC (rock salt) as it loses its order", "The residual resistivity of amorphous carbides"], "method": "The Kubo–Greenwood formula, summed by our own script on the levels and velocities of plane-wave PAW DFT in VASP 6.6.1, in r²SCAN, PBEsol and LDA, all on structures that PBEsol relaxed at 520 eV on 2×2×2 k-points. Each method has one self-consistent run on each cell, on 8 other inequivalent k-points, at 400 eV, with a Gaussian smearing of 0.1 eV and the PBE PAW datasets C and Ti_pv. The runs have no spin, and no moments were tried. A periodic cell conducts perfectly by itself, so each one's conductivity, as a mean over directions, was summed with an added scattering rate η of 0.1 to 0.5 eV (a Lorentzian's half width), and fitted to 1/(ρ + aη) + cη. The result is the cells' mean ρ, and the extrapolation is our own. The atoms are at rest, so it leaves out phonons, as well as grain boundaries, surfaces, spin–orbit coupling and localisation beyond the cell.", "structures found by": "Three glasses of 140 atoms in a cube were quenched on the learned potential PET-MAD-XS, which has no spin, with every mass set to 40 u. Each random packing was held at 4200 K for 4 ps, cooled to 1260 K at a fixed volume, in 20 ps, and then further at zero pressure. The learned potential PET-MAD relaxed its atoms, and PBEsol then relaxed those and its volume. That is a far faster quench than any real one, and a deposited film may be less dense, differently ordered, partly crystalline or of several phases.", "our tests": "We haven't tested the size of the glass's cell, or the speed of its quench.", "lab check": "This method missed its lab check on glasses. r²SCAN (or PBEsol, for one with moments) was off by a factor of 1.5 on average, where our limit for passing is 1.35, against the measured resistivities of 14 amorphous alloys of transition metals with Si, Al or N. It was too low for 12 of them, and sevenfold too low for the richest in Si. It also put two of Ti with Si in the wrong order, among three pairs that differ only in composition. All were of two elements, only one had N, and none had Cu, Ru, Rh, Ir, B, C, O or two transition metals.", "doubts": ["Some of these results are doubtful; see the notes after them."], "results": {"r²SCAN": {"the residual resistivity, in µΩ·cm": 245, "the same from each cell alone, µΩ·cm": [265, 237, 231], "the same from η of 0.2 to 0.6 eV, µΩ·cm": 245, "states at the Fermi level, per eV and atom": 0.4, "the perfect crystal's states there": 0.14, "energy over the perfect crystal, eV per atom": 0.525}, "PBEsol": {"the residual resistivity, in µΩ·cm": 231, "the same from each cell alone, µΩ·cm": [246, 228, 219], "the same from η of 0.2 to 0.6 eV, µΩ·cm": 231, "states at the Fermi level, per eV and atom": 0.44, "the perfect crystal's states there": 0.15, "energy over the perfect crystal, eV per atom": 0.481}, "LDA": {"the residual resistivity, in µΩ·cm": 230, "the same from each cell alone, µΩ·cm": [245, 226, 218], "the same from η of 0.2 to 0.6 eV, µΩ·cm": 230, "states at the Fermi level, per eV and atom": 0.44, "the perfect crystal's states there": 0.15, "energy over the perfect crystal, eV per atom": 0.487}}, "the methods' range, as % of their mean": 6, "each element's rough share of the states at the Fermi level within the atoms' spheres, in r²SCAN, %": {"Ti": 91, "C": 9}, "the relaxed cells, in PBEsol": {"density, g/cm³": 4.59, "the perfect crystal's density, g/cm³": 5.01, "swelling over the perfect crystal with as many atoms, % by volume (unsure by 0.5 points or more)": 9.1, "shortest and typical distance from an atom of the first element to the nearest of the second, Å": {"C–C": [1.38, 1.46], "C–Ti": [1.94, 2.06], "Ti–Ti": [2.5, 2.76]}}, "the first cell": {"vectors, Å": [[11.509, 0.0, 0.0], [0.0, 11.509, 0.0], [0.0, 0.0, 11.509]], "atoms, Å": [["C", 10.36, 6.98, 11.25], ["C", 6.4, 2.15, 5.92], ["C", 1.05, 4.32, 10.9], ["C", 11.08, 2.95, 7.24], ["C", 1.85, 1.53, 8.91], ["C", 2.31, 6.96, 3.07], ["C", 4.65, 1.39, 8.47], ["C", 5.77, 5.12, 6.93], ["C", 8.16, 3.62, 4.04], ["C", 5.54, 6.33, 7.68], ["C", 2.8, 1.99, 2.65], ["C", 10.51, 0.45, 9.34], ["C", 6.9, 9.76, 2.1], ["C", 3.79, 3.8, 9.01], ["C", 9.43, 7.99, 0.1], ["C", 0.73, 10.16, 0.6], ["C", 3.33, 0.72, 5.76], ["C", 9.43, 10.65, 1.71], ["C", 4.76, 2.8, 8.77], ["C", 10.01, 8.45, 5.0], ["C", 9.56, 6.33, 8.6], ["C", 5.95, 9.84, 5.91], ["C", 8.41, 10.71, 4.59], ["C", 0.32, 8.07, 8.56], ["C", 5.71, 0.64, 2.6], ["C", 8.24, 4.56, 0.32], ["C", 4.83, 5.13, 3.98], ["C", 6.69, 0.84, 11.32], ["C", 10.35, 1.86, 1.73], ["C", 10.7, 1.69, 9.97], ["C", 8.74, 2.43, 4.55], ["C", 1.71, 9.8, 11.15], ["C", 7.62, 6.98, 4.05], ["C", 0.57, 6.11, 5.21], ["C", 7.88, 0.22, 10.98], ["C", 8.96, 5.8, 5.99], ["C", 9.01, 1.83, 1.36], ["C", 10.23, 5.71, 2.35], ["C", 7.79, 6.34, 5.35], ["C", 1.24, 6.87, 2.13], ["C", 3.82, 4.64, 1.04], ["C", 10.57, 8.7, 3.67], ["C", 0.45, 3.26, 4.24], ["C", 6.8, 8.95, 10.04], ["C", 5.01, 6.16, 10.49], ["C", 2.97, 3.94, 5.97], ["C", 6.3, 6.43, 1.66], ["C", 5.56, 8.84, 4.92], ["C", 4.57, 9.94, 8.46], ["C", 8.35, 8.59, 7.5], ["C", 2.9, 10.38, 2.81], ["C", 3.2, 9.35, 8.47], ["C", 11.37, 0.31, 3.99], ["C", 7.81, 3.2, 9.32], ["C", 7.59, 4.23, 1.5], ["C", 4.05, 0.24, 11.39], ["C", 3.5, 7.01, 6.0], ["C", 4.17, 3.43, 0.35], ["C", 5.75, 9.52, 10.82], ["C", 2.02, 6.05, 8.74], ["C", 3.88, 7.04, 10.49], ["C", 1.35, 1.66, 0.28], ["C", 8.07, 3.95, 8.13], ["C", 2.03, 9.06, 5.61], ["C", 2.02, 0.87, 6.27], ["C", 10.73, 9.01, 8.62], ["C", 9.98, 0.53, 6.7], ["C", 1.23, 5.15, 8.01], ["C", 4.37, 8.32, 1.9], ["C", 7.28, 0.17, 7.98], ["Ti", 5.88, 4.84, 0.41], ["Ti", 4.99, 3.69, 5.52], ["Ti", 1.72, 10.94, 4.74], ["Ti", 2.92, 5.63, 4.67], ["Ti", 11.21, 8.92, 10.64], ["Ti", 3.56, 8.62, 3.88], ["Ti", 5.1, 7.84, 9.0], ["Ti", 11.36, 10.33, 2.44], ["Ti", 6.74, 9.71, 7.85], ["Ti", 0.92, 0.28, 10.29], ["Ti", 6.41, 10.69, 3.99], ["Ti", 0.39, 0.95, 7.48], ["Ti", 5.73, 11.46, 9.72], ["Ti", 2.3, 2.45, 4.69], ["Ti", 0.52, 5.16, 3.33], ["Ti", 2.21, 7.87, 9.68], ["Ti", 6.61, 2.16, 8.01], ["Ti", 10.64, 2.05, 5.34], ["Ti", 9.82, 0.26, 0.01], ["Ti", 2.41, 0.11, 1.16], ["Ti", 3.09, 11.49, 8.03], ["Ti", 1.16, 9.65, 7.44], ["Ti", 3.04, 5.06, 10.51], ["Ti", 7.88, 2.55, 11.25], ["Ti", 0.56, 1.78, 2.72], ["Ti", 3.65, 9.98, 10.48], ["Ti", 9.39, 3.77, 2.4], ["Ti", 3.58, 5.32, 7.47], ["Ti", 11.12, 2.81, 0.05], ["Ti", 2.14, 3.34, 1.1], ["Ti", 7.61, 4.01, 6.05], ["Ti", 1.56, 7.07, 6.88], ["Ti", 0.9, 4.27, 6.17], ["Ti", 5.33, 0.37, 6.46], ["Ti", 3.05, 2.44, 7.41], ["Ti", 7.64, 6.42, 7.55], ["Ti", 5.55, 7.72, 0.26], ["Ti", 2.3, 8.67, 1.48], ["Ti", 9.52, 10.61, 8.19], ["Ti", 11.44, 6.19, 9.45], ["Ti", 5.52, 6.62, 5.39], ["Ti", 9.44, 2.04, 8.24], ["Ti", 0.2, 5.67, 0.64], ["Ti", 10.37, 10.5, 5.3], ["Ti", 0.85, 7.93, 4.29], ["Ti", 5.9, 4.64, 9.06], ["Ti", 8.03, 9.48, 0.26], ["Ti", 4.32, 3.48, 2.75], ["Ti", 5.15, 1.6, 0.85], ["Ti", 3.26, 1.96, 10.32], ["Ti", 9.72, 6.57, 4.21], ["Ti", 9.42, 0.7, 3.25], ["Ti", 8.74, 8.01, 9.51], ["Ti", 3.98, 9.0, 6.52], ["Ti", 3.92, 0.54, 3.57], ["Ti", 8.43, 6.38, 1.26], ["Ti", 9.98, 4.74, 7.36], ["Ti", 8.08, 0.71, 5.98], ["Ti", 6.84, 5.1, 3.29], ["Ti", 10.84, 7.72, 1.82], ["Ti", 7.51, 0.22, 1.61], ["Ti", 10.19, 7.68, 7.0], ["Ti", 6.69, 2.09, 3.83], ["Ti", 7.78, 8.66, 5.52], ["Ti", 4.96, 10.28, 1.47], ["Ti", 4.2, 6.21, 2.26], ["Ti", 0.68, 3.28, 9.04], ["Ti", 6.22, 8.06, 2.96], ["Ti", 8.72, 9.37, 3.09], ["Ti", 8.79, 4.94, 9.94]]}, "notes_on_the_results": {"doubts": ["Up to 46 of a cell's light atoms ended within 1.6 Å of another, and so are bonded to each other.", "A relaxation stopped early, with forces of up to 0.20 eV/Å and pressures of up to 0.2 GPa."]}, "run_times": ["melting and quenching, on the learned potential PET-MAD-XS, 3 runs (140 atoms): 1,680 to 1,736 s each on 4 vCPUs (AMD EPYC).", "relaxations with the learned potential PET-MAD, and not DFT, 4 runs (140 to 208 atoms): 20 to 47 s each on 4 vCPUs (AMD EPYC, Intel Xeon).", "PBEsol relaxation, in VASP, 10 runs (140 to 208 atoms): 321 to 3,304 s each on 32 vCPUs (AMD EPYC, Intel Xeon).", "r²SCAN single point with optical matrix elements, in VASP, 6 runs (140 to 208 atoms): 880 to 1,813 s each on 32 vCPUs (AMD EPYC, Intel Xeon).", "PBEsol single point with optical matrix elements, in VASP, 6 runs (140 to 208 atoms): 587 to 1,469 s each on 32 vCPUs (AMD EPYC, Intel Xeon).", "LDA single point with optical matrix elements, in VASP, 6 runs (140 to 208 atoms): 837 to 1,577 s each on 32 vCPUs (AMD EPYC, Intel Xeon)."]}